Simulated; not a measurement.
{"formula": "Ag3In2(PO4)3", "space_group": "C2/c", "property": "spin–orbit splittings at the band edges", "method": {"name": "r²SCAN with spin–orbit coupling", "program": "dft", "known_error": "In our tests on 11 semiconductors with no atom heavier than tellurium, r²SCAN's split-off energies were typically 5% under the measured ones (in Carrier and Wei, arXiv:cond-mat/0403409), while its gaps are usually too narrow, and its spin splittings have had only one test against measurement (Sakano et al., arXiv:1205.3005)."}, "notes": ["The bands, and so the gap, were made self-consistent with spin–orbit coupling, with no atom moved.", "The crystal has an inversion, which with time reversal keeps every level twofold, so no band's spins are split.", "Coordinates of k are in the reciprocal axes of the conventional cell.", "The remaining notes are on the crystal's structure and ground state.", "r²SCAN puts Cu's and Ag's filled d levels too high, so such a compound's gap is typically 0.8 to 1.5 eV too narrow, and can close."], "structure": {"cell": {"a": 12.635, "b": 12.875, "c": 6.621, "beta": 113.61}, "sites": [["Ag", "4a", 0, 0, 0], ["Ag", "4e", 0, 0.2188, 0.25], ["Ag", "4e", 0, 0.4976, 0.25], ["In", "8f", 0.2276, 0.3439, 0.1533], ["P", "4e", 0, 0.7695, 0.25], ["P", "8f", 0.2401, 0.3986, 0.6371], ["O", "8f", 0.0522, 0.3009, 0.9555], ["O", "8f", 0.0904, 0.1583, 0.7203], ["O", "8f", 0.1386, 0.0727, 0.3344], ["O", "8f", 0.1684, 0.4984, 0.6298], ["O", "8f", 0.1758, 0.3383, 0.4205], ["O", "8f", 0.241, 0.329, 0.8307]], "relaxed_in": "r²SCAN", "starting_structure": "a calculated one from the Materials Project"}, "values": {"r²SCAN_gap_without_the_coupling_eV": 1.67, "r²SCAN_gap_with_the_coupling_eV": 1.63, "valence_top_at": "zone-boundary point k = (0.5, 0.5, 0)", "conduction_bottom_at": "Γ", "valence_spin_splitting_meV": 0, "valence_spin_splitting_coefficient_α_eV_Å": 0, "conduction_spin_splitting_meV": 0, "conduction_spin_splitting_coefficient_α_eV_Å": 0}, "ground_state": {"method": "r²SCAN", "program": "dft", "energy_above_hull_meV_per_atom": 0, "magnetic_order": "none"}, "notes_on_the_results": {"notes": ["Without the coupling, neither edge is a threefold level that lies clear of the other bands, so no split-off energy is given."]}, "run_times": {"this_property": ["r²SCAN+SOC single point with band energies (40 atoms, 24 k-points, with a search for the band edges over many further k-points): 45 s on 16 vCPUs (AMD EPYC)."]}}